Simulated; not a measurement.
{"formula": "C16H10Cl2N2O4", "space_group": "P2_1/c", "property": "effective masses", "method": {"name": "r²SCAN+rVV10 without spin–orbit coupling or phonons, as the bare bands' conductivity masses, averaged over each edge's carriers at 300 K", "program": "The DFT code and BoltzTraP2 26.3.1"}, "notes": ["A carrier's mass is the harmonic mean over directions.", "The distance to the next band is the least at one k-point, among the states within 0.1 eV of the edge.", "Coordinates of k are in the reciprocal axes of the conventional cell."], "caution": "The crystal's structure or ground state is in some doubt; see the notes after the results.", "values": {"electron_mass_mₑ": 5.4, "electron_masses_by_direction_mₑ": {"along b": 3.2, "along a": 4.8, "normal to the ab plane": 25}, "electron_density_of_states_mass_mₑ": 5.7, "effective_density_of_conduction_states_at_300_K_per_cm3": 3.4e+20, "conduction_bottom_at": "zone-boundary point k = (0, 0.5, 0)", "distance_to_the_next_conduction_band_eV": 0.0, "hole_mass_mₑ": 10, "hole_masses_by_direction_mₑ": {"at 3° from a": 4.2, "along b": 38, "at 3° from the normal to the ab plane": 49}, "hole_density_of_states_mass_mₑ": 9.5, "effective_density_of_valence_states_at_300_K_per_cm3": 7.4e+20, "valence_top_at": "Γ", "distance_to_the_next_valence_band_eV": 0.0}, "structure": {"cell": {"a": 7.682, "b": 6.064, "c": 16.648, "beta": 115.32}, "sites": [["C", "4e", 0.0302, 0.0304, 0.0469], ["C", "4e", 0.0275, 0.7293, 0.4288], ["C", "4e", 0.0372, 0.217, 0.6596], ["C", "4e", 0.1479, 0.6091, 0.6155], ["C", "4e", 0.2073, 0.5486, 0.7029], ["C", "4e", 0.3624, 0.1705, 0.948], ["C", "4e", 0.4159, 0.5256, 0.4038], ["C", "4e", 0.4511, 0.1828, 0.0408], ["H", "4e", -0.0014, 0.5628, 0.8188], ["H", "4e", 0.1218, 0.6533, 0.9765], ["H", "4e", 0.2002, 0.1928, 0.2902], ["H", "4e", 0.1952, 0.767, 0.6022], ["H", "4e", 0.2965, 0.6539, 0.7577], ["O", "4e", 0.2415, 0.1956, 0.3974], ["O", "4e", 0.3368, 0.5325, 0.3215], ["N", "4e", 0.1524, 0.1457, 0.2229], ["Cl", "4e", 0.3968, 0.0966, 0.5927]], "relaxed_in": "r²SCAN+rVV10", "starting_structure": "a measured one from the Crystallography Open Database"}, "ground_state": {"method": "r²SCAN+rVV10", "program": "dft", "energy_above_hull_meV_per_atom": 314, "magnetic_order": "none"}, "notes_on_the_results": {"notes": ["Two bands meet at the conduction bottom, to within 5 meV.", "The remaining notes are on the crystal's structure and ground state.", "Its volume ends 5% smaller and its cell's a ends 7% shorter than in the measured structure from which it began. The calculation leaves out thermal and zero-point expansion.", "In our tests on crystals of molecules, so narrow a gap in r²SCAN+rVV10 was typically 25 to 40% narrower than HSE06's, which may itself be too narrow."], "on_the_method": {"known_error": "We have no test on crystals of molecules or on bands as narrow as its electrons' and holes', whose masses depend strongly on the functional, and whose real carriers often hop as small polarons."}}, "run_times": {"this_property": ["r²SCAN+rVV10 single point with band energies, 4 runs (68 atoms, 18 k-points): from 17 s (bands at 30 k-points) to 1.9 min (bands at 195 k-points) on 16 vCPUs (Intel Xeon), summing to 5.3 min.", "BoltzTraP2, band interpolation and Boltzmann transport (68 atoms, 4 bands, 185 irreducible k-points): 3 s on 4 vCPUs (AMD EPYC).", "Together these used 85 vCPU-minutes."]}}